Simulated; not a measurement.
{"formula": "C3H7NO", "space_group": "P-1", "property": "effective masses", "method": {"name": "r²SCAN+rVV10 without spin–orbit coupling or phonons, as the bare bands' conductivity masses, averaged over each edge's carriers at 300 K", "program": "The DFT code and BoltzTraP2 26.3.1"}, "notes": ["A carrier's mass is the harmonic mean over directions.", "The distance to the next band is the least at one k-point, among the states within 0.1 eV of the edge.", "Values are capped at 50 mₑ. A heavier mass is only rough, and the interpolation's noise can make it far too light.", "Coordinates of k are in the reciprocal axes of the conventional cell.", "The remaining notes are on the crystal's structure and ground state.", "In a crystal of molecules, the gap in r²SCAN+rVV10 was typically 35 to 45% narrower than by G₀W₀ in our tests."], "values": {"electron_mass_mₑ": 3.3, "electron_masses_by_direction_mₑ": {"at 5° from [1−10]": 2.1, "at 18° from [01−1]": 3.7, "at 24° from [110]": 6.1}, "electron_density_of_states_mass_mₑ": 3.1, "effective_density_of_conduction_states_at_300_K_per_cm3": 1.4e+20, "conduction_bottom_at": "zone-boundary point k = (0.5, 0.5, 0.5)", "distance_to_the_next_conduction_band_eV": 0.15, "hole_mass_mₑ": 4.6, "hole_masses_by_direction_mₑ": {"at 8° from b": 1.9, "at 8° from the normal to the bc plane": 9.2, "at 2° from the normal to the ab plane": "over 50"}, "hole_density_of_states_mass_mₑ": 6.1, "effective_density_of_valence_states_at_300_K_per_cm3": 3.8e+20, "valence_top_at": "zone-boundary point k = (0, 0, 0.5)", "distance_to_the_next_valence_band_eV": 0.24}, "structure": {"cell": {"a": 5.857, "b": 6.726, "c": 10.213, "alpha": 76.77, "beta": 87.73, "gamma": 75.94}, "sites": [["C", "2i", 0.1245, 0.2665, 0.3593], ["C", "2i", 0.1504, 0.1656, 0.6045], ["C", "2i", 0.2352, 0.6823, 0.5127], ["C", "2i", 0.2927, 0.8323, 0.9189], ["C", "2i", 0.3173, 0.3273, 0.9785], ["C", "2i", 0.3544, 0.7808, 0.1637], ["H", "2i", -0.001, 0.3368, 0.2741], ["H", "2i", 0.0742, 0.0433, 0.6663], ["H", "2i", 0.1419, 0.2869, 0.6613], ["H", "2i", 0.1466, 0.7552, 0.9367], ["H", "2i", 0.2003, 0.7141, 0.18], ["H", "2i", 0.2225, 1.0025, 0.9026], ["H", "2i", 0.2708, 0.3419, 0.0821], ["H", "2i", 0.284, 0.5545, 0.4596], ["H", "2i", 0.3061, 0.8139, 0.4591], ["H", "2i", 0.3014, 0.947, 0.168], ["H", "2i", 0.3131, 0.6294, 0.6136], ["H", "2i", 0.3327, 0.0965, 0.5843], ["H", "2i", 0.3879, 0.7968, 0.8298], ["H", "2i", 0.4874, 0.6987, 0.2415], ["O", "2i", 0.1695, 0.3844, 0.8862], ["O", "2i", 0.3384, 0.2118, 0.3432], ["N", "2i", 0.0183, 0.2514, 0.479], ["N", "2i", 0.4528, 0.7573, 0.0342]], "relaxed_in": "r²SCAN+rVV10", "starting_structure": "a measured one from the Crystallography Open Database"}, "ground_state": {"method": "r²SCAN+rVV10", "program": "dft", "energy_above_hull_meV_per_atom": 136, "magnetic_order": "none"}, "notes_on_the_results": {"notes": ["Holes, whose edge lies at the zone-boundary point k = (0, 0, 0.5): 1.85 mₑ at 8° from b, 9.22 at 8° from the normal to the bc plane and 150 at 2° from the normal to the ab plane, with a harmonic mean of 4.58. Their density-of-states mass, with all bands and valleys, is 6.09 mₑ. At the edge's own wavevector, the next band lies 0.37 eV lower. Among the states within 0.1 eV of the edge, that vertical distance falls to about 0.24 eV.", "The remaining notes are on the crystal's structure and ground state.", "Its volume ends 7% smaller than in the measured structure from which it began. The calculation leaves out thermal and zero-point expansion."], "on_the_method": {"known_error": "We have no test on crystals of molecules or on bands as narrow as its electrons' and holes', whose masses depend strongly on the functional, and whose real carriers often hop as small polarons."}}, "run_times": {"this_property": ["r²SCAN+rVV10 single point with band energies, 5 runs (48 atoms, 24 k-points): from 6 s (bands at 1 k-point) to 26 s (bands at 320 k-points) on 16 vCPUs (AMD EPYC), summing to 80 s.", "BoltzTraP2, band interpolation and Boltzmann transport (48 atoms, 8 bands, 343 irreducible k-points): 4 s on 4 vCPUs (AMD EPYC).", "Together these used 22 vCPU-minutes."]}}